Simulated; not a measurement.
{"formula": "PrScS3", "space_group": "Pnma", "property": "band gap", "method": {"name": "HSE06, without phonons or spin–orbit coupling", "program": "our DFT code", "known_error": "In our tests on six semiconductors with 4f electrons in the core, HSE06's gap was narrower than the measured one, mostly an edge of absorption, by 0.35 eV on average and by up to 0.6."}, "notes": ["Real 4f levels can lie within the gap, and absorb light below it.", "The remaining notes are on the crystal's structure and ground state.", "Pr is calculated as trivalent, with its 4f electrons held in the core, so their moment and levels are left out. Its PAW file is pslibrary's, regenerated with an added f projector that was set by agreement with VASP."], "values": {"band_gap_eV": 2.87, "gap_type": "direct", "valence_top_at": "Γ", "conduction_bottom_at": "Γ", "least_direct_gap_eV": 2.87}, "structure": {"cell": {"a": 7.183, "b": 9.61, "c": 6.534}, "sites": [["Pr", "4c", 0.0957, 0.25, 0.465], ["Sc", "4a", 0, 0, 0], ["S", "4c", 0.4658, 0.25, 0.6235], ["S", "8d", 0.1882, 0.5604, 0.68]], "relaxed_in": "r²SCAN", "starting_structure": "a calculated one from the Materials Project"}, "ground_state": {"method": "r²SCAN", "program": "our DFT code", "energy_above_hull_meV_per_atom": 0, "band_gap_eV": 2.2, "magnetic_order_without_4f_moments": "none"}, "notes_on_the_results": {"notes": ["The remaining notes are on the crystal's structure and ground state.", "An estimate puts this formula's other structure higher. It rests on a stored DFT result in our DFT code's r²SCAN+rVV10, shifted by a fit to the scale of our DFT code's r²SCAN. Only the shift depends on a structure that a learned potential relaxed."]}, "run_times": {"this_property": ["Our DFT code, HSE06 single point with band energies (20 atoms, 24 k-points, bands at 3 k-points): 4.2 min on 16 vCPUs (Intel Xeon)."]}}